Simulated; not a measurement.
{"material": "Pbcn Mo₂C(010) on Pnma NiGe(001)", "family": "joints between two conductors", "design": {"substrate": "NiGe", "film": "Mo2C", "fit": 1}, "method": "One abrupt interface between two stoichiometric slabs in vacuum, at 0 K, with the film strained to the substrate. Each crystal was relaxed beforehand in r²SCAN+rVV10 in VASP. The learned potential PET-MAD ranked its faces and endings, and with D3 chose the arrangement, and but for a ferromagnet set the film's thinning and inner displacements and each slab's far face, which DFT holds as they are. r²SCAN+rVV10 in our DFT code (PAW, 480 eV, dipole correction) relaxed up to 6 Å on each side of the interface, and the same atoms of each slab alone, for up to three pairs of endings. The values are those of the pair with the highest work of separation less what its two cuts cost in the potential.", "check_against_measurements": {"summary": "The works were compared with published values for 30 pairs. The 6 pairs of solid elements, whose values rest on estimated surface energies, were 0.27 J/m² off (root mean square), but the 24 of a metal on a carbide, nitride or boride, mostly measured as liquid drops and then raised by 28% (the median by which the solid metals' calculated surface energies exceed their liquids' measured surface tensions), were 1.3 J/m² too high on average, and their differences hardly beat predicting none (1.15 against 1.26 J/m²). The work functions of 41 faces, nearly all of elements, were 0.31 eV off, and 0.11 eV too low on average. Works between other compounds, and the distance, are unchecked. About a fifth of the library was added after this comparison: most of its magnets, ordered alloys and semimetals, every crystal of over 24 atoms, and those with Pr, Nd or a noble gas.", "properties": {"work of separation": {"bar": "missed, with an error in a change of 1.18 J/m², against a bar of 0.45 and 1.44 for predicting no change", "least_change_taken_as_resolved": "1.45 J/m²"}, "contact potential": {"bar": "missed, with an error in a change of 0.41 eV, against a bar of 0.30 and 0.82 for predicting no change", "least_change_taken_as_resolved": "0.45 eV"}}}, "known_limit": "Where a line on other endings gives only their values, their warnings weren't printed. Such an ending may have a field, charge in its bands, next to no gap or rearranged atoms, as about half of those in a test of junctions did.", "warnings": ["Nothing tests whether the two crystals would react, or whether this interface could be grown. Other faces, endings or oxygen contents can give very different values."], "caution": "Some of these results are doubtful; see the notes after them.", "substrate": {"formula": "NiGe", "space_group": "Pnma", "lattice_lengths_A": [5.315, 3.426, 5.777], "face": "(001)", "cells_in_the_ending": 1, "outer_planes_before_relaxing": "Ge, Ni at 0.6 Å, Ni at 1.3 Å, Ge at 1.9 Å", "bare_work_function_eV": 4.57}, "film": {"formula": "Mo2C", "space_group": "Pbcn", "lattice_lengths_A": [4.721, 6.046, 5.207], "face": "(010)", "cells_in_the_ending": 1, "outer_planes_before_relaxing": "Mo₂C, Mo₂C at 1.5 Å", "bare_work_function_eV": 4.25}, "fit": "3 cells of Mo₂C(010) on 4 of NiGe(001), with [001] along [100], in 72.8 Å² and 136 atoms; the film is strained by +2.1% and −3.2% in the plane and +1.0% along its normal", "values": {"work_of_separation_J_per_m2": 3.35, "shortest_distance_across_A": 1.96, "contact_potential_eV": -0.32}, "standard_errors": {}, "definitions": {"work_of_separation_J_per_m2": "The energy to part the interface into two relaxed slabs, with the film still strained.", "shortest_distance_across_A": "The shortest distance between an atom of the substrate and one of the film.", "contact_potential_eV": "The film's work function less the substrate's, on the bare faces that join."}, "search": ["the learned potential PET-MAD, with D3's dispersion, relaxed 32 placings of 2 pairs of endings, and has a work of separation of 3.42 J/m² for this one", "NiGe ends, before relaxing and in one cell of its face, in Ge, Ni at 0.6 Å, Ni at 1.3 Å, Ge at 1.9 Å", "Mo₂C ends, before relaxing and in one cell of its face, in Mo₂C, Mo₂C at 1.5 Å"], "other_endings": ["in the same DFT with Mo₂C ending in another arrangement of the same planes, which ranks 0.15 J/m² behind: contact potential −0.08 eV and work of separation 3.25 J/m²"], "bonding": "shortest distance across 1.96 Å (C–Ni, the film's atom first); contacts within 1.17 times their covalent radii and 0.7 Å of both atoms' shortest: C–Ni 4.1 per nm² at 1.96–2.10 Å, C–Ge 2.7 per nm² at 2.20–2.23 Å, Mo–Ge 17.8 per nm² at 2.42–3.12 Å, Mo–Ni 12.4 per nm² at 2.72–3.24 Å", "structure": {"cell_A": [[0.0, 5.315, 0.0], [-13.703, 0.0, 0.0], [0.0, 0.0, 35.84]], "symbols": "Ge Ni Ni Ge Ge Ni Ni Ge Ge Ni Ni Ge Ge Ni Ni Ge Ge Ni Ni Ge Ge Ni Ni Ge Ge Ni Ni Ge Ge Ni Ni Ge Ge Ni Ni Ge Ge Ni Ni Ge Ge Ni Ni Ge Ge Ni Ni Ge Ge Ni Ni Ge Ge Ni Ni Ge Ge Ni Ni Ge Ge Ni Ni Ge C Mo Mo Mo Mo C C Mo Mo Mo Mo C C Mo Mo Mo Mo C C Mo Mo Mo Mo C C Mo Mo Mo Mo C C Mo Mo Mo Mo C C Mo Mo Mo Mo C C Mo Mo Mo Mo C C Mo Mo Mo Mo C C Mo Mo Mo Mo C C Mo Mo Mo Mo C C Mo Mo Mo Mo C", "substrate_atoms": 64, "positions_from_the_learned_potential_A": [[-9.42, 1.62, 6.67], [-7.71, 0.12, 7.22], [-7.7, 2.71, 7.8], [-9.42, 4.29, 8.33], [-7.7, 1.05, 9.43], [-9.42, 2.65, 10.0], [-9.42, 5.28, 10.65], [-7.71, 3.68, 11.28], [-9.38, 1.61, 12.32], [-7.66, 0.0, 13.04], [-7.71, 2.68, 13.65], [-9.41, 4.29, 14.3], [-7.64, 1.06, 15.38], [-9.37, 2.66, 16.0], [-9.5, 5.31, 16.54], [-7.69, 3.92, 17.12], [-5.99, 1.62, 6.67], [-4.28, 0.12, 7.22], [-4.28, 2.71, 7.8], [-5.99, 4.29, 8.33], [-4.28, 1.05, 9.43], [-5.99, 2.65, 10.0], [-5.99, 5.28, 10.65], [-4.28, 3.68, 11.28], [-6.04, 1.64, 12.29], [-4.36, 0.03, 12.94], [-4.31, 2.69, 13.57], [-5.97, 4.26, 14.35], [-4.2, 1.09, 15.24], [-5.93, 2.64, 16.07], [-5.79, 0.03, 16.65], [-3.83, 3.74, 17.01], [-2.56, 1.62, 6.67], [-0.85, 0.12, 7.22], [-0.85, 2.71, 7.8], [-2.57, 4.29, 8.33], [-0.85, 1.05, 9.43], [-2.57, 2.65, 10.0], [-2.57, 5.28, 10.65], [-0.86, 3.68, 11.28], [-2.63, 1.63, 12.25], [-0.84, 0.07, 12.72], [-0.86, 2.74, 13.44], [-2.57, 4.27, 14.06], [-0.86, 0.94, 14.8], [-2.34, 2.61, 15.71], [-2.37, 5.27, 16.21], [-1.03, 1.45, 17.35], [-12.84, 1.62, 6.67], [-11.13, 0.12, 7.22], [-11.13, 2.71, 7.8], [-12.84, 4.29, 8.33], [-11.13, 1.05, 9.43], [-12.85, 2.65, 10.0], [-12.84, 5.28, 10.65], [-11.13, 3.68, 11.28], [-12.77, 1.65, 12.25], [-11.11, 0.02, 12.96], [-11.09, 2.68, 13.61], [-12.87, 4.27, 14.14], [-11.24, 1.11, 15.34], [-13.28, 2.64, 15.8], [-13.11, 5.31, 16.37], [-11.51, 3.64, 16.75], [-2.13, 2.63, 29.17], [-3.35, 4.21, 28.84], [-0.93, 1.05, 28.84], [-0.91, 3.55, 27.6], [-3.36, 1.72, 27.6], [-2.14, 5.29, 27.63], [-13.56, 2.63, 26.01], [-1.02, 0.86, 26.01], [-3.25, 4.41, 26.01], [-3.25, 1.73, 24.54], [-1.02, 3.54, 24.54], [-13.56, 5.29, 24.53], [-2.13, 2.64, 22.98], [-3.3, 4.38, 22.96], [-0.96, 0.89, 22.95], [-0.98, 3.54, 21.45], [-3.29, 1.72, 21.48], [-2.14, 5.28, 21.47], [-13.56, 2.7, 19.86], [-1.03, 0.93, 19.96], [-3.24, 4.37, 19.91], [-3.36, 1.54, 18.44], [-1.05, 3.8, 18.44], [-13.43, 0.01, 18.35], [-6.7, 2.63, 29.17], [-7.92, 4.21, 28.84], [-5.5, 1.05, 28.84], [-5.48, 3.55, 27.6], [-7.93, 1.72, 27.6], [-6.71, 5.29, 27.63], [-4.42, 2.63, 26.01], [-5.59, 0.86, 26.01], [-7.82, 4.41, 26.01], [-7.82, 1.73, 24.54], [-5.59, 3.54, 24.54], [-4.42, 5.29, 24.53], [-6.7, 2.63, 23.01], [-7.88, 4.37, 22.98], [-5.52, 0.89, 22.98], [-5.52, 3.54, 21.55], [-7.87, 1.72, 21.53], [-6.7, 5.29, 21.54], [-4.4, 2.6, 19.97], [-5.62, 0.88, 19.98], [-7.82, 4.39, 20.02], [-7.84, 1.61, 18.47], [-5.68, 3.59, 18.72], [-4.62, 5.3, 18.39], [-11.27, 2.63, 29.17], [-12.48, 4.21, 28.84], [-10.07, 1.05, 28.84], [-10.05, 3.55, 27.6], [-12.5, 1.72, 27.6], [-11.27, 5.29, 27.63], [-8.99, 2.63, 26.01], [-10.16, 0.86, 26.01], [-12.39, 4.41, 26.01], [-12.39, 1.73, 24.54], [-10.15, 3.54, 24.54], [-8.99, 5.29, 24.53], [-11.29, 2.64, 22.99], [-12.45, 4.38, 22.96], [-10.11, 0.9, 22.97], [-10.11, 3.55, 21.53], [-12.45, 1.75, 21.49], [-11.28, 5.31, 21.52], [-8.92, 2.58, 19.98], [-10.18, 0.89, 19.97], [-12.39, 4.44, 19.95], [-12.34, 1.73, 18.55], [-10.09, 3.62, 18.69], [-9.03, 0.01, 18.45]], "relaxed_positions_A": [[-9.42, 1.62, 6.67], [-7.71, 0.12, 7.22], [-7.7, 2.71, 7.8], [-9.42, 4.29, 8.33], [-7.7, 1.05, 9.43], [-9.42, 2.65, 10.0], [-9.42, 5.28, 10.65], [-7.71, 3.68, 11.28], [-9.38, 1.61, 12.32], [-7.67, 0.0, 13.03], [-7.71, 2.68, 13.65], [-9.42, 4.31, 14.3], [-7.65, 1.09, 15.43], [-9.39, 2.67, 16.0], [-9.52, 5.34, 16.54], [-7.71, 3.92, 17.13], [-5.99, 1.62, 6.67], [-4.28, 0.12, 7.22], [-4.28, 2.71, 7.8], [-5.99, 4.29, 8.33], [-4.28, 1.05, 9.43], [-5.99, 2.65, 10.0], [-5.99, 5.28, 10.65], [-4.28, 3.68, 11.28], [-6.03, 1.65, 12.3], [-4.35, 0.02, 12.93], [-4.3, 2.69, 13.58], [-5.97, 4.28, 14.36], [-4.19, 1.08, 15.27], [-5.91, 2.64, 16.07], [-5.81, 0.04, 16.67], [-3.84, 3.73, 17.02], [-2.56, 1.62, 6.67], [-0.85, 0.12, 7.22], [-0.85, 2.71, 7.8], [-2.57, 4.29, 8.33], [-0.85, 1.05, 9.43], [-2.57, 2.65, 10.0], [-2.57, 5.28, 10.65], [-0.86, 3.68, 11.28], [-2.63, 1.64, 12.24], [-0.84, 0.07, 12.72], [-0.87, 2.74, 13.46], [-2.57, 4.29, 14.09], [-0.85, 0.93, 14.82], [-2.33, 2.62, 15.71], [-2.36, 5.27, 16.27], [-1.04, 1.47, 17.39], [-12.84, 1.62, 6.67], [-11.13, 0.12, 7.22], [-11.13, 2.71, 7.8], [-12.84, 4.29, 8.33], [-11.13, 1.05, 9.43], [-12.85, 2.65, 10.0], [-12.84, 5.28, 10.65], [-11.13, 3.68, 11.28], [-12.78, 1.66, 12.25], [-11.12, 0.02, 12.95], [-11.08, 2.69, 13.59], [-12.87, 4.27, 14.15], [-11.27, 1.14, 15.35], [-13.31, 2.65, 15.83], [-13.1, 5.32, 16.4], [-11.52, 3.65, 16.75], [-2.13, 2.63, 29.22], [-3.35, 4.21, 28.89], [-0.93, 1.05, 28.89], [-0.91, 3.55, 27.65], [-3.36, 1.72, 27.65], [-2.14, 5.29, 27.68], [-13.56, 2.63, 26.06], [-1.02, 0.86, 26.06], [-3.25, 4.41, 26.06], [-3.25, 1.73, 24.59], [-1.02, 3.54, 24.59], [-13.56, 5.29, 24.58], [-2.13, 2.64, 23.01], [-3.29, 4.39, 23.01], [-0.97, 0.89, 23.01], [-0.97, 3.54, 21.5], [-3.3, 1.72, 21.52], [-2.15, 5.28, 21.5], [-13.53, 2.69, 19.89], [-1.02, 0.91, 20.01], [-3.25, 4.38, 19.94], [-3.36, 1.56, 18.49], [-1.05, 3.79, 18.49], [-13.43, 0.0, 18.37], [-6.7, 2.63, 29.22], [-7.92, 4.21, 28.89], [-5.5, 1.05, 28.89], [-5.48, 3.55, 27.65], [-7.93, 1.72, 27.65], [-6.71, 5.29, 27.68], [-4.42, 2.63, 26.06], [-5.59, 0.86, 26.06], [-7.82, 4.41, 26.06], [-7.82, 1.73, 24.59], [-5.59, 3.54, 24.59], [-4.42, 5.29, 24.58], [-6.7, 2.63, 23.03], [-7.88, 4.38, 23.04], [-5.52, 0.88, 23.03], [-5.51, 3.54, 21.59], [-7.88, 1.72, 21.58], [-6.7, 5.28, 21.58], [-4.41, 2.61, 19.98], [-5.6, 0.87, 20.02], [-7.82, 4.41, 20.04], [-7.85, 1.62, 18.5], [-5.7, 3.58, 18.73], [-4.62, 5.29, 18.4], [-11.27, 2.63, 29.22], [-12.48, 4.21, 28.89], [-10.07, 1.05, 28.89], [-10.05, 3.55, 27.65], [-12.5, 1.72, 27.65], [-11.27, 5.29, 27.68], [-8.99, 2.63, 26.06], [-10.16, 0.86, 26.06], [-12.39, 4.41, 26.06], [-12.39, 1.73, 24.59], [-10.16, 3.54, 24.59], [-8.99, 5.29, 24.58], [-11.28, 2.63, 23.02], [-12.45, 4.39, 23.02], [-10.1, 0.89, 23.03], [-10.09, 3.53, 21.57], [-12.46, 1.75, 21.54], [-11.27, 5.3, 21.55], [-8.91, 2.59, 19.99], [-10.15, 0.89, 20.0], [-12.4, 4.46, 20.0], [-12.33, 1.73, 18.58], [-10.1, 3.6, 18.71], [-9.04, -0.0, 18.44]], "largest_force_eV_per_A": 0.078}, "notes_on_the_results": {"warnings": ["The interface has rearranged, moving an atom of Ge in NiGe by 2.2 Å. The work includes that, and another search could end elsewhere."]}, "run_times": ["structure search with the learned potential PET-MAD and D3 (136 atoms): 237 s on 16 vCPUs (AMD EPYC).", "r²SCAN+rVV10 relaxation of a slab in our DFT code, 5 runs (64 to 136 atoms): 106 to 706 s each on 16 vCPUs (AMD EPYC, Intel Xeon).", "r²SCAN+rVV10 single point of a slab in our DFT code, 5 runs (64 to 136 atoms): 45 to 220 s each on 16 vCPUs (AMD EPYC)."]}